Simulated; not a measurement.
{"what": "Modifying a surface, as before an etch: O replaced by 2 Cl, on bare amorphous Al₂O₃", "coverage": "6 exchanges in the cell, which is 5.4 per nm²", "series": "The coverage changes, through 1, 3, 6 and 8 in the cell.", "method": "Plane-wave PAW DFT in our DFT code, with a smooth cutoff centred on 570 eV, a Γ-centred 2×2 mesh, a dipole correction, and Gaussian smearing of 0.02 eV, extrapolated to zero. Slabs and gases were relaxed in r²SCAN+rVV10. RPBE, rev-vdW-DF2 and HSE06 are single points on the r²SCAN+rVV10 structures and lattice, and of those only rev-vdW-DF2 has dispersion. The cell keeps the untreated lattice, so a modified layer can be strained. Energies have no zero-point, thermal or spin–orbit terms, and none is a barrier. Each slab's energy had a search for lower electronic states, spin-polarised ones included (a lighter one in HSE06). Each gas is the lowest of a few shapes, in each functional's own lowest spin, which needn't be the measured ground state.", "starting_surface": "Al₃₆H₆O₅₇, over 110.9 Å². The slab was cut from a glass that the learned potential PET-MAD-S 1.6 quenched from the melt, and that r²SCAN+rVV10 relaxed to zero stress. Its lower part is held, and carries three split water molecules. That potential placed the water, and annealed the slab, and r²SCAN+rVV10 then chose among several forms. This is one patch of 1.1 nm² of one glass, whose sites differ from each other and from other patches'.", "search": "Basin hopping with short anneals, on the learned potentials PET-MAD-XS and PET-MAD-S (1.6), which have no spin, tried 10,417 structures, with the added atoms on the surface, in its bonds and beneath it. From the lowest, 200 more were tried on another learned potential. The lowest structures at a neighbouring coverage (after a further search) and with other added elements were also tried here, first on a learned potential. The structure shown was missed by this coverage's own search, and found by a further search from a neighbouring coverage's lowest. The surface's own atoms could move, but none was added or lost beyond the exchange, which fixes only the net composition. A structure didn't count if a molecule had come off, if two like added atoms had bonded, if one lay among the held atoms, or if it stood over 6 Å above the starting top. DFT calculated 23 of them and relaxed 18, with PET-MAD-S choosing the optimiser's steps. The lowest in this cell needn't be the real surface's form, nor one that it can reach.", "known_errors": "This surface's values haven't been checked against measurements. On elemental metals, r²SCAN+rVV10 overbound 14 measured adatoms by a mean 12% of their bonds (0.41 eV), and RPBE erred by 5%. Against nine measured enthalpies of reactions among main-group gases, the bare electronic energies were off by a mean 2% (0.16 eV) in r²SCAN+rVV10, 8% in RPBE, 5% in rev-vdW-DF2 and 2% in HSE06. Against four of tungsten's fluorides, which also lack spin–orbit coupling, r²SCAN+rVV10 overbound by a mean 7% (0.9 eV). Removal energies haven't been checked against measurements, and aren't etch rates. They can jump by several eV between coverages, with how well the hole heals. Of about 1,600 whose remaining atoms another calculation also reached, a fifth were over 10% lower with the rest in its lowest known form. RPBE's removal energies can be far below the others'. In one test each on Si, TiN and HfO₂, relaxing the slabs in RPBE at its own volume raised them by 1, 5 and 19% (up to 0.65 eV), which closed under a fifth of that difference. A second search, twice as hard and from another seed, ended over 0.05 eV a cell above or below the first in 3 of 78 plain overlayers, and in 33 of 76 rebuilt layers. Those 33 differed by a median 3% of the mean reaction energy (0.04 eV), and four by over 10%. On the same structures and one k-point, VASP differed from our DFT code by a mean 0.7% in both 173 reaction energies (0.01 eV) and 100 removal energies (0.03 eV). Lower structures can still have been missed. A rebuilt layer's shift of levels depends on the structure that its search ended in, which all the methods share. In 76 such layers a second search moved it by a mean 22% (0.24 eV) in r²SCAN+rVV10, and by up to 2 eV, with a change of sign. It moved 78 plain overlayers' shifts by a mean 4%, and seven of those by 0.05 to 0.5 eV.", "lowest_structure_in_r²SCAN+rVV10": "Back bonds broken in the cell, besides those of the atoms that were exchanged: 8. Added atoms that lie beneath a neighbour: 1. Atoms other than H, N, O, S and halogens that lie over 1.2 Å from the starting places that they best match: 9 Al (up to 6.3 Å; 2 lifted by over 1.5 Å, and at most 3.8). With so many moved, another matching of the atoms could give far fewer broken and new bonds. New bonds among the surface's own atoms: 12 Al–O.", "reaction_energies_eV (negative is downhill)": [{"reaction": "O(surface) + 2 HCl(g) → 2 Cl(surface) + H₂O(g)", "mean_from_the_starting_surface": {"r²SCAN+rVV10": -0.88, "RPBE": -0.5, "rev-vdW-DF2": -0.81, "HSE06": -0.67}, "methods_on_its_sign": "they agree", "mean_from_3_to_6_in_the_cell": {"r²SCAN+rVV10": -0.2, "RPBE": 0.04, "rev-vdW-DF2": -0.22, "HSE06": -0.01}}, {"reaction": "O(surface) + Cl₂(g) → 2 Cl(surface) + 1/2 O₂(g)", "mean_from_the_starting_surface": {"r²SCAN+rVV10": -0.31, "RPBE": 0.04, "rev-vdW-DF2": -0.11, "HSE06": -0.01}, "methods_on_its_sign": "they disagree, though the two with dispersion agree"}], "taking_off_an_atom": {"about": "The energy to take one atom of the surface into the gas, alone or with ligands from within 5 Å. PET-MAD-S ranked up to 12 unlike atoms that have enough within that reach, mostly with only their own and the nearest others, and DFT relaxed what the easiest of those left behind. That had no further search, so each value is an upper bound on its reaction's energy in this cell. A lone atom was taken from a modified site. Bonds and moves are net changes, since a like atom can drop into the hole. Only these products were tried.", "from_this_surface": [{"leaves_as": "AlCl₃(g)", "its_unpaired_electrons_in_r²SCAN+rVV10": 0, "energy_eV": {"r²SCAN+rVV10": 2.77, "RPBE": 0.59, "rev-vdW-DF2": 2.37, "HSE06": 1.84}, "methods_on_the_sign": "they agree", "bonds_cut": {"Al–O": 3, "Al–Cl": 3}, "net_bonds_gained_by_the_rest": {"Al–O": 2, "Al–Cl": -1}, "its_ligands": "It had 2 of its 3 ligands, and took 1 from other atoms.", "atoms_tried": 5, "largest_move_of_the_rest_Å": 1.4, "with_the_rest_in_its_lowest_known_form": {"about": "Another calculation reached a lower structure of the remaining atoms, by taking AlCl₃ off the surface with O replaced by 2 Cl (6 in the cell), in another structure of that surface. Getting there from this one may take several hops, which weren't calculated.", "energy_eV": {"r²SCAN+rVV10": 1.8, "RPBE": 0.22, "rev-vdW-DF2": 1.43, "HSE06": 1.16}}}]}, "the_modified_layer": {"about": "All in r²SCAN+rVV10, as means over each group. For the surface's own atoms, two numbers are the values before and after the modification. Bonds are judged by distance. A back bond joins two of the starting surface's atoms, other than H and terminal groups, and counts as broken once it's 25% longer or another atom has gone into it. ICOHP (more negative for a stronger covalent bond, and not a bond energy) and the bond order ICOBI come from our DFT code's own, still provisional projection, and compare only between bonds of the same elements. Bader's charges are left out where their basins are in doubt. Löwdin's depend on the projection, and show only trends.", "added_atoms": [{"atoms": "6 Cl, bonded to 2 Al", "height_over_those_Å": 1.07, "Bader_charge_e": -0.83, "Löwdin_charge_e": -0.17, "Cl–Al": {"length_Å": 2.32, "range_Å": [2.16, 2.49], "ICOHP_eV": -4.65, "ICOBI": 0.54}}, {"atoms": "5 Cl, bonded to 1 Al", "height_over_those_Å": 1.19, "Bader_charge_e": -0.82, "Löwdin_charge_e": -0.26, "Cl–Al": {"length_Å": 2.121, "range_Å": [2.08, 2.18], "ICOHP_eV": -7.06, "ICOBI": 0.83}}, {"atoms": "1 Cl, bonded to 2 Al, with at least one of those over 0.6 Å above it", "height_over_those_Å": 0.44, "Bader_charge_e": -0.83, "Löwdin_charge_e": -0.2, "Cl–Al": {"length_Å": 2.363, "range_Å": [2.23, 2.49], "ICOHP_eV": -4.31, "ICOBI": 0.49}}], "lowest_and_highest_added_atom_over_the_starting_top_Å": [-2.05, 4.32], "mean_distance_to_the_nearest_like_added_atom_Å": {"Cl": 3.28}, "the_surface's_atoms": [{"atoms": "4 Al, bonded to 1 Cl of the added atoms", "rise_Å": 0.29, "Bader_charge_e": [2.58, 2.57], "change_of_Löwdin_charge_e": -0.14, "back_bonds_an_atom": {"before": 4.0, "kept": 2.5, "broken": 0.2, "lost_in_the_exchange": 1.2, "new": {"O": 1.2}}, "kept_back_bonds": {"to": "O", "length_Å": [1.777, 1.824], "ICOHP_eV": [-6.1, -5.47], "ICOBI": [0.563, 0.499]}}, {"atoms": "4 Al, bonded to 2 Cl of the added atoms", "rise_Å": 0.21, "Bader_charge_e": [2.57, 2.54], "change_of_Löwdin_charge_e": -0.26, "back_bonds_an_atom": {"before": 4.0, "kept": 1.5, "broken": 0.5, "lost_in_the_exchange": 2.0, "new": {"O": 1.0}}, "kept_back_bonds": {"to": "O", "length_Å": [1.809, 1.778], "ICOHP_eV": [-5.48, -5.58], "ICOBI": [0.504, 0.534]}}, {"atoms": "1 lifted Al, bonded to 3 Cl of the added atoms", "rise_Å": 2.28, "Bader_charge_e": [2.58, 2.53], "change_of_Löwdin_charge_e": -0.32, "back_bonds_an_atom": {"before": 4.0, "kept": 2.0, "broken": 1.0, "lost_in_the_exchange": 1.0}, "kept_back_bonds": {"to": "O", "length_Å": [1.74, 1.822], "ICOHP_eV": [-6.84, -5.08], "ICOBI": [0.658, 0.472]}}, {"atoms": "1 lifted Al, bonded to 4 Cl of the added atoms", "rise_Å": 3.81, "Bader_charge_e": [2.58, 2.51], "change_of_Löwdin_charge_e": -0.38, "back_bonds_an_atom": {"before": 4.0, "kept": 0.0, "broken": 3.0, "lost_in_the_exchange": 1.0, "new": {"O": 1.0}}}], "broken_back_bonds_in_the_cell": 8}, "levels_eV": {"about": "The edges are the highest filled and lowest empty levels on the mesh, from the vacuum over the top face. The whole slab's are often states of its untreated back, so the upper half's take only levels with a third or more of their weight above about the starting slab's middle, and can jump by 1 eV or more as a level crosses that share. They are a thin slab's, which may be surface states, and aren't the bulk's ionisation energy or electron affinity.", "edges": {"r²SCAN+rVV10": {"before": {"whole_slab": [-7.21, -2.87], "upper_half": [-7.21, -2.87]}, "after": {"whole_slab": [-8.21, -4.21], "upper_half": [-8.21, -3.26]}}, "HSE06": {"before": {"whole_slab": [-8.04, -2.64], "upper_half": [-8.04, -2.64]}, "after": {"whole_slab": [-8.83, -4.04], "upper_half": [-8.83, -3.23]}}}, "rise_of_the_vacuum_level_over_the_held_atoms'_potential": {"r²SCAN+rVV10": 1.57, "RPBE": 1.57, "rev-vdW-DF2": 1.46, "HSE06": 1.6}}, "other_structures": {"others_that_r²SCAN+rVV10_relaxed_to_within_0.01_to_0.2_eV_a_cell": 3, "some_with_other_sites_or_bonds (which needn't be the next lowest)": [{"r²SCAN+rVV10_energy_above_this_one_eV_a_cell": 0.02, "added_atoms": "7 Cl bonded to 1 Al; 3 Cl bonded to 2 Al; 2 Cl bonded to 2 Al, with at least one of those over 0.6 Å above it. Broken bonds of the surface's own: 10. New ones: 11."}, {"r²SCAN+rVV10_energy_above_this_one_eV_a_cell": 0.32, "added_atoms": "7 Cl bonded to 1 Al; 4 Cl bonded to 2 Al; 1 Cl bonded to 1 Al, with at least one of those over 0.6 Å above it. Broken bonds of the surface's own: 9. New ones: 11."}, {"r²SCAN+rVV10_energy_above_this_one_eV_a_cell": 0.37, "added_atoms": "6 Cl bonded to 2 Al; 4 Cl bonded to 1 Al; 1 Cl bonded to 1 Al, with at least one of those over 0.6 Å above it; 1 Cl bonded to 2 Al, with at least one of those over 0.6 Å above it. Broken bonds of the surface's own: 8. New ones: 10."}]}, "structure": {"about": "Relaxed in r²SCAN+rVV10, in Cartesian Å, and without its 48 deepest atoms.", "cell": [[10.363, 0.0, 0.0], [-0.074, 10.699, 0.0], [0.0, 0.0, 30.0]], "added": ["Cl 4.31 4.48 16.42", "Cl 5.38 1.69 14.88", "Cl 7.37 4.25 14.28", "Cl 4.74 6.21 13.61", "Cl 0.99 3.80 13.52", "Cl 3.09 0.47 12.80", "Cl 8.32 6.89 12.40", "Cl 6.90 0.91 12.05", "Cl 10.19 0.85 11.89", "Cl 0.87 8.16 11.66", "Cl 5.28 9.07 11.04", "Cl 8.41 9.02 10.05"], "others": ["Al 5.09 3.94 14.56", "O 4.62 3.53 12.90", "Al 4.77 1.77 12.61", "Al 7.53 4.89 12.17", "Al 10.25 3.03 11.91", "Al 4.41 4.99 11.77", "O 8.82 3.97 11.50", "O 6.12 4.80 11.09", "O 3.08 4.04 10.85", "O 3.73 6.45 10.77", "O 4.73 1.80 10.75", "O 0.51 5.47 10.52", "Al 9.88 6.93 10.47", "Al 2.25 5.50 10.30", "O 0.28 2.99 10.16", "Al 5.68 0.49 10.07", "Al 3.60 2.72 9.79", "Al 9.50 4.32 9.73", "Al 0.66 1.38 9.61", "Al 4.51 7.61 9.50", "O 8.63 5.99 9.47", "O 1.05 10.33 9.47", "Al 6.24 4.47 9.34", "O 2.40 1.64 9.14", "O 7.73 3.45 9.09", "Al 10.20 9.25 8.93", "O 3.04 8.49 8.78", "O 0.31 7.54 8.75", "O 4.72 3.63 8.74", "O 5.36 6.00 8.72", "O 6.90 0.61 8.69", "O 4.52 0.04 8.67", "Al 2.67 10.47 8.65", "O 2.49 5.70 8.54", "O 9.73 1.32 8.28", "Al 8.02 1.93 8.16", "O 5.77 8.39 8.12", "Al 1.96 7.31 8.07", "O 10.05 4.58 7.89", "Al 8.90 5.96 7.70", "Al 5.82 10.12 7.69", "Al 4.01 4.95 7.60", "O 9.97 9.60 7.25", "Al 5.88 6.84 7.18", "O 7.27 5.50 7.12"]}, "beyond_DFT": {"method": "The RPA is exact exchange and the random-phase approximation's correlation on PBEsol's orbitals, in our DFT code, as single points without spin on the r²SCAN+rVV10 structures, and rSE adds renormalised single excitations. The slabs have one shifted k-point, or 2×2 where that needed a large correction, and 10 Å or more of vacuum, and the response a cutoff of 200 eV, with our DFT code's own corrections for the mesh and that cutoff. A 2×2 mesh moved three such energies by at most 2%, and six with large corrections by 1 to 22% (about 0.02 eV at most). 400 eV moved three on Si(100) by about 1%. These values haven't been checked against measurements.", "k_mesh": "1×1", "reaction": "O(surface) + 2 HCl(g) → 2 Cl(surface) + H₂O(g)", "mean_from_the_starting_surface_eV": {"RPA": -0.68, "RPA+rSE": -0.73}}, "run_times": ["r²SCAN+rVV10 relaxation of the starting surface in our DFT code, with other functionals' single points (99 atoms): 1,185 s on 16 vCPUs (Intel Xeon).", "r²SCAN+rVV10 relaxations of a gas in our DFT code, with other functionals' single points, 5 runs (2 to 4 atoms): 64 to 800 s each on 8 vCPUs (AMD EPYC).", "relaxations with the treatment undone, on the learned potential PET-MAD-S (1.6): 139 s on 16 vCPUs (AMD EPYC).", "HSE06 single points in our DFT code, from r²SCAN+rVV10's states (99 atoms): 407 s on 32 vCPUs (Intel Xeon).", "basin hopping on the learned potentials PET-MAD-XS and PET-MAD-S (1.6), 3 runs (105 atoms): 2,418 to 3,313 s each on 16 vCPUs (AMD EPYC, Intel Xeon).", "random changes to structures, with no calculation: 6 s on 4 vCPUs (Intel Xeon).", "relaxations with a learned potential, and not DFT, 3 runs (105 atoms): 2 to 30 s each on one shared H100.", "r²SCAN+rVV10 relaxations of a coverage's candidates in our DFT code, with other functionals' single points, 2 runs (105 atoms): 558 to 6,909 s each on 16 vCPUs (AMD EPYC, Intel Xeon).", "r²SCAN+rVV10 relaxations of the surfaces that products leave behind, in our DFT code, with other functionals' single points (101 atoms): 443 s on 16 vCPUs (AMD EPYC).", "HSE06 single points in our DFT code, from r²SCAN+rVV10's states (105 atoms): 57 s on one H100.", "the RPA on PBEsol's orbitals, in our DFT code, 4 runs (2 to 105 atoms): 12 to 62 s each on one H100."]}